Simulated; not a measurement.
{"formula": "Tl2DyGaI6", "space_group": "R3", "property": "refractive index and optical absorption", "method": {"name": "r²SCAN+rVV10 by independent particles, moved to HSE06's gap, without excitons, local fields, phonons or spin–orbit coupling", "program": "our DFT code", "known_error": "We have no test with 4f electrons held in the core, and in our tests on 54 other crystals with direct gaps over 1.2 eV, it missed the refractive index measured below the gap by 3% on average."}, "notes": ["If p, d or f levels of Tl and I form a band edge, spin–orbit coupling mixes them, which can brighten a weak or forbidden transition, though not one that parity forbids. The 4f electrons of Dy are held in the core, so every transition from or to them is missing, and the real crystal can absorb light below these onsets.", "The onsets share the error of HSE06's gap. In our tests on six semiconductors with 4f electrons in the core, HSE06's gap was narrower than the measured one, mostly an edge of absorption, by 0.35 eV on average and by up to 0.6.", "In our tests on five halides of Tl or Pb, HSE06's gap with the coupling was 0.4 to 1.0 eV narrower than the measured one.", "Coordinates of k are in the reciprocal axes of the conventional cell.", "The remaining notes are on the crystal's structure and ground state.", "Dy is calculated as trivalent, with its 4f electrons held in the core, so their moment and levels are left out. Its PAW file is pslibrary's, regenerated with an added f projector that was set by agreement with VASP.", "Dy is really divalent in salts such as its diiodide, but is held trivalent here. So this crystal may really lie above a mixture that holds Dy²⁺.", "The gap in r²SCAN+rVV10 is usually too narrow, but the 4f levels that are left out, above all Pr's and Tb's, can really lie inside a wide gap, and make the real one narrower still.", "With spin–orbit coupling a gap in r²SCAN+rVV10 is usually too narrow, so it needn't be nearer the real one than the gap without.", "The ground state's values with spin–orbit coupling are our DFT code's without it, plus the changes that VASP finds in r²SCAN, since our DFT code can't add it with our PAW files that hold 4f electrons in the core."], "caution": "Some of these results are doubtful; see the notes after them.", "values": {"refractive_index_at_long_wavelengths": 2.25, "electronic_permittivity": 5.04, "refractive_index_at_589_nm": 2.39, "refractive_index_at_589_nm_by_polarisation": {"across c": 2.42, "along c": 2.34}, "birefringence_at_long_wavelengths": 0.068, "birefringence_at_589_nm": 0.084, "abbe_number": 11, "onset_of_direct_absorption_at_1_per_μm_eV": 3.34, "onset_above_band_gap_eV": 0.15, "onset_of_direct_absorption_at_10_per_μm_eV": 3.46, "direct_absorption_at_589_nm_per_μm": 0, "efficiency_of_an_ideal_solar_cell_0.5_μm_thick_by_direct_absorption_percent": 2.0}, "structure": {"cell": {"a": 8.435, "c": 20.596}, "sites": [["Tl", "3a", 0, 0, 0], ["Tl", "3a", 0, 0, 0.486], ["Dy", "3a", 0, 0, 0.6998], ["Ga", "3a", 0, 0, 0.2056], ["I", "9b", 0.0106, 0.4057, 0.4471], ["I", "9b", 0.0688, 0.7093, 0.2789]], "relaxed_in": "r²SCAN+rVV10", "starting_structure": "a calculated one from the Alexandria database"}, "ground_state": {"method": "r²SCAN+rVV10", "program": "our DFT code", "energy_above_hull_meV_per_atom": 68, "magnetic_order_without_4f_moments": "none"}, "notes_on_the_results": {"notes": ["Every transition is moved up by 0.45 eV, which makes the least direct gap 3.31 eV, as in HSE06. The band gap in HSE06 is 3.19 eV, and without phonons nothing is absorbed between the two.", "The transition across r²SCAN+rVV10's least direct gap, at the zone-boundary point k = (0, 0, 1.5), is weak: its Kane energy 2|p|²/m is 0.04 eV, as a mean over polarisations (0.00 across c and 0.12 along c). The first transition at that point whose mean Kane energy is 1 eV or more lies 0.10 eV higher.", "The polarisations' onsets lie close together: their spread, from where one reaches 1 per μm to where all do, is 0.04 eV.", "Up to 10 eV, the mean ε₂, smoothed by 0.1 eV, has peaks of 3.2 at 3.6 eV, 9.3 at 4.9 eV and 3.9 at 9.1 eV.", "Sunlight (AM1.5G) offers 1.1 mA/cm² above the band gap of 3.19 eV, of which a film 500 nm thick on a mirror, with no reflection at its front, absorbs 0.7 by direct transitions. With only the radiative loss of a perfect absorber with that gap, a film's efficiency would be 2.0%.", "Spin–orbit coupling, which is left out, narrows the least direct gap by an estimated 0.17 eV, and may move the onsets by as much.", "The remaining notes are on the crystal's structure and ground state.", "The ground state's band edges weren't searched for again with spin–orbit coupling, so its gap with that may be too wide."]}, "run_times": {"this_property": ["Our DFT code, HSE06 single point with band energies (10 atoms, 3×3×3 k-mesh, bands at 5 k-points): 2.7 min on 16 vCPUs (Intel Xeon).", "Our DFT code, r²SCAN+rVV10 single point with independent-particle optics (10 atoms, 50 k-points, 152 bands, k·p interpolation between the k-points): 44 s on 4 vCPUs (AMD EPYC).", "Our DFT code, r²SCAN+rVV10 single point with independent-particle optics (10 atoms, 50 k-points, 1 k-point for the optics, 33 empty bands): 30 s on 4 vCPUs (AMD EPYC).", "Together these used 48 vCPU-minutes."]}}